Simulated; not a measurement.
{"title": "Re dissolved in hexagonal MoC", "series": ["Guests in hexagonal MoC, between the sites", "Guests in hexagonal MoC, on the Mo site", "Re in conducting carbides, between the sites", "Re in conducting carbides, on a metal's site"], "method": "Plane-wave PAW DFT in our DFT code, in a neutral periodic cell of the ideal crystal, of fixed size, at 0 K, with no zero-point energy or spin–orbit coupling. The learned potential PET-OMat-S 1.0 proposed starting structures, and gives none of the values. r²SCAN relaxed them with quicker settings: a 2×2×2 k-mesh, a smearing of 0.2 eV, coarser grids, larger cores for a host's late metals, and plane waves that fade out around 390 eV. r²SCAN's energies are single points at those structures, on a 6×6×6 mesh (interpolated from a coarser one) with that cutoff at 450 eV and a search for lower electronic and magnetic states, and are extrapolated from a smearing of 0.1 eV to none. PBEsol, RPBE and optB86b-vdW gave single points on the coarse mesh, with spin only where r²SCAN has moments and with those structures stretched to each one's own lattice, and take r²SCAN's correction for the mesh.", "definitions": "A solution energy is that of putting one guest atom in the crystal, and is positive where that costs energy. The guest comes from hexagonal close-packed Re. A removed host atom goes to a reservoir at either of two limits. Each is where the host meets that pure element (body-centred cubic Mo; diamond) or, if that comes first, where the other element's vacancies cost nothing. Each method has its own limits, which are named as in r²SCAN. These are outer bounds, which ignore antisites, the host's other compounds and any that the guest would form. A relaxation volume is by how much the defect would swell the crystal at a fixed shape (which the bulk modulus also assumes), from the cell's pressure. The strain energy is roughly what that swelling would take off the solution energy, and hasn't been taken off. A route's highest saddle includes the making of any vacancy, and so is its activation energy in equilibrium, along its easiest direction. Routes and sites that aren't listed aren't compared, and may be lower.", "known_errors": "These solution energies haven't been checked against measurements. Interstitials' barriers in compounds haven't been checked against measurements. In compounds, activation energies were on average 51% off the measured ones, and 9 of 10 were too high. That misses our mark for the values. In tests, a final mesh 1.6 times as dense moved 9 solution energies by 0.03 eV on average (0.9% of their size, and 0.06 eV at most). Cells of twice the size moved 15 solution energies by 0.05 eV on average (1.4% of their size, and 0.19 eV at most). VASP in our DFT code's place moved 9 solution energies by 0.01 eV on average (0.3% of their size, and 0.03 eV at most).", "doubts": ["Some of these results are doubtful; see the notes after them."], "host": {"name": "hexagonal MoC", "structure": "WC type", "space_group": "P-6m2 (187)", "r²SCAN lattice constants, Å": [2.912, 2.912, 2.817], "r²SCAN bulk modulus, GPa": 365, "supercell": "128 sites, at least 11.27 Å from their images", "formation energy, eV per atom": {"r²SCAN": -0.21, "PBEsol": -0.23, "RPBE": -0.18, "optB86b-vdW": -0.23}, "r²SCAN mean Bader charges, e": {"Mo": 1.34, "C": -1.34}, "r²SCAN chemical potentials, in eV from the pure elements'": {"Mo-rich": {"Mo": 0.0, "C": -0.43}, "C-rich": {"Mo": -0.43, "C": 0.0}}}, "sites": {"on the Mo site": {"solution energy, eV": {"against pure Mo": {"r²SCAN": 0.0, "PBEsol": 0.01, "RPBE": 0.04, "optB86b-vdW": 0.05}, "Mo-rich": {"r²SCAN": 0.0, "PBEsol": 0.01, "RPBE": 0.04, "optB86b-vdW": 0.05}, "C-rich": {"r²SCAN": -0.43, "PBEsol": -0.44, "RPBE": -0.33, "optB86b-vdW": -0.4}}, "agreement": "r²SCAN, PBEsol, RPBE and optB86b-vdW put its value against pure Mo from 0.00 to 0.05 eV.", "in r²SCAN": {"guest's nearest atoms' distances, Å": {"C": [2.17, 2.17, 2.17, 2.17, 2.17, 2.17], "Mo": [2.82, 2.82]}, "guest's Bader charge, e": 1.08, "guest's Bader volume, Å³": 12.4, "guest's moment, μB": 0.0, "relaxation volume, Å³": -1.0, "those distances in the perfect crystal, Å": {"C": [2.19, 2.19, 2.19, 2.19, 2.19, 2.19], "Mo": [2.82, 2.82]}, "guest's distance from the site, Å": 0.0, "largest move of a host atom, Å": 0.02, "strain energy of the fixed cell, eV": 0.0, "atoms around the guest (x y z from it, Å)": "C 1.44 -0.83 -1.39; C -1.44 -0.83 -1.39; C 1.44 -0.83 1.39; C -1.44 -0.83 1.39; C 0.00 1.67 -1.39; C 0.00 1.67 1.39; Mo 0.00 0.00 -2.82; Mo 0.00 0.00 2.82; Mo 1.45 2.52 0.00; Mo -1.46 2.52 0.00; Mo 2.91 0.00 0.00; Mo 1.45 -2.52 0.00; Mo -2.91 0.00 0.00; Mo -1.45 -2.52 0.00"}}, "added, as an interstitial": {"solution energy, eV": {"r²SCAN": 9.21, "PBEsol": 9.01, "RPBE": 8.87, "optB86b-vdW": 9.03}, "agreement": "r²SCAN, PBEsol, RPBE and optB86b-vdW put it from 8.87 to 9.21 eV, a spread of 4% of r²SCAN's value.", "in r²SCAN": {"form": "The guest is on a site of Mo, 0.32 Å from its centre. Empty or shared site: C (2.5 Å from the guest). An atom of Mo (2.3 Å from the guest) lies off the sites, 2.22 Å from an atom of C. An atom of C (4.0 Å from the guest) lies off the sites, 1.58 Å from an atom of C.", "guest's nearest atoms' distances, Å": {"C": [2.04, 2.11, 2.18, 2.27, 2.27], "Mo": [2.33]}, "guest's Bader charge, e": 0.85, "guest's Bader volume, Å³": 12.5, "guest's moment, μB": 0.0, "relaxation volume, Å³": 18.6, "atoms around the guest (x y z from it, Å)": "C 1.43 -0.63 1.30; C -1.56 -0.63 1.27; C 1.39 -0.66 -1.55; C -0.11 1.90 1.25; C -1.53 -0.62 -1.56; Mo -0.88 1.50 -1.55; Mo -0.10 0.24 2.68; Mo 1.37 -2.31 -0.16; Mo -1.56 -2.30 -0.16; Mo 2.82 0.24 -0.16; Mo -3.01 0.25 -0.16; Mo 1.33 2.72 -0.13; Mo 0.00 0.05 -3.14; C -0.11 -3.13 1.25; Mo -1.74 2.97 0.03", "strain energy of the fixed cell, eV": 0.3}}}, "compared": {"Mo-rich": {"lowest of these sites": {"r²SCAN": "Mo site", "PBEsol": "Mo site", "RPBE": "Mo site", "optB86b-vdW": "Mo site"}, "each route's highest saddle over the guest on its lowest site, eV": {"as an interstitial": {"r²SCAN": 11.59, "PBEsol": 11.88, "RPBE": 11.27, "optB86b-vdW": 11.52}, "by Mo vacancies": {"r²SCAN": 9.24, "PBEsol": 9.7, "RPBE": 8.68, "optB86b-vdW": 9.35}}, "lowest of these routes": {"r²SCAN": "by Mo vacancies", "PBEsol": "by Mo vacancies", "RPBE": "by Mo vacancies", "optB86b-vdW": "by Mo vacancies"}}, "C-rich": {"lowest of these sites": {"r²SCAN": "Mo site", "PBEsol": "Mo site", "RPBE": "Mo site", "optB86b-vdW": "Mo site"}, "each route's highest saddle over the guest on its lowest site, eV": {"as an interstitial": {"r²SCAN": 12.02, "PBEsol": 12.33, "RPBE": 11.63, "optB86b-vdW": 11.97}, "by Mo vacancies": {"r²SCAN": 8.81, "PBEsol": 9.25, "RPBE": 8.31, "optB86b-vdW": 8.9}}, "lowest of these routes": {"r²SCAN": "by Mo vacancies", "PBEsol": "by Mo vacancies", "RPBE": "by Mo vacancies", "optB86b-vdW": "by Mo vacancies"}}}, "notes_on_the_results": {"doubts": ["The route by Mo vacancies has doubts, which its own record lists."]}, "run_times": ["r²SCAN relaxation of the perfect supercell, in our DFT code (128 atoms): 54 s on 16 vCPUs (AMD EPYC).", "r²SCAN single points at the full cutoff, on the fine mesh with a search for lower electronic states, and on the coarse mesh, in our DFT code (128 atoms): 450 s on 16 vCPUs (AMD EPYC).", "single points in PBEsol, RPBE, optB86b-vdW, in our DFT code (128 atoms): 96 s on 8 vCPUs (AMD EPYC).", "relaxations of a reference crystal or molecule in each functional, in our DFT code, 8 runs (1 to 8 atoms): 5 to 15 s each on 8 vCPUs (AMD EPYC).", "a search for single sites' forms with the learned potential PET-OMat-S 1.0, which only proposes structures (128 atoms): 39 s on 4 vCPUs (Intel Xeon).", "r²SCAN relaxations of one site, in our DFT code (128 atoms): 188 s on 8 vCPUs (AMD EPYC 9755).", "r²SCAN single points at the full cutoff, on the fine mesh with a search for lower electronic states, and on the coarse mesh, in our DFT code, 5 runs (128 to 129 atoms): 29 to 43 s each on one H100.", "single points in PBEsol, RPBE, optB86b-vdW, in our DFT code, 2 runs (128 to 129 atoms): 16 to 22 s each on one H100.", "a search for forms and paths with the learned potential PET-OMat-S 1.0, which only proposes structures, 2 runs (129 atoms): 3,039 to 3,629 s each on 8 vCPUs (AMD EPYC).", "a stretch of the search for the lowest path, which is many r²SCAN relaxations and elastic bands, in our DFT code (129 atoms): 985 s on one H100."]}